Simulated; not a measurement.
{"formula": "CaHf2N3", "space_group": "Immm", "property": "electric field gradients and quadrupole couplings", "method": {"name": "r²SCAN", "program": "dft", "known_error": "In our tests on 74 crystals, 83 quadrupole couplings of various elements lay typically 10% from the measured ones, and within 25% four times in five, though small ones can be far off."}, "notes": ["The gradients are for atoms at rest. Vzz is the tensor's principal value of largest size. A coupling is the size of eQVzz/h, for the isotope's tabulated quadrupole moment Q (Stone, IAEA, INDC(NDS)-0833, 2021). A site's number counts its element's sites in the structure's order.", "Spin–orbit coupling is left out, which can move the gradients at and beside Hf. In our tests it moved some heavy elements' by next to nothing, and Bi's in Bi₂Se₃ by over half."], "caution": "Some of these results are doubtful; see the notes after them.", "values": {"sites": {"Ca": {"Vzz_1e21_V_per_m2": -1.32, "asymmetry": 0.76, "isotope": "43Ca", "quadrupole_coupling_size_MHz": 1.3, "highest_NQR_line_MHz": 0.261}, "Hf": {"Vzz_1e21_V_per_m2": 17.5, "asymmetry": 0.38, "isotope": "177Hf", "quadrupole_coupling_size_MHz": 1427, "highest_NQR_line_MHz": 301}, "N1": {"Vzz_1e21_V_per_m2": -4.2, "asymmetry": 0.31, "Vzz_axis": "along c (towards a neighbouring Hf)", "isotope": "14N", "quadrupole_coupling_size_MHz": 2.08, "highest_NQR_line_MHz": 1.72}, "N2": {"Vzz_1e21_V_per_m2": 1.27, "asymmetry": 1.0, "isotope": "14N", "quadrupole_coupling_size_MHz": 0.626, "highest_NQR_line_MHz": 0.625}}}, "structure": {"cell": {"a": 3.475, "b": 4.405, "c": 11.01}, "sites": [["Ca", "2a", 0, 0, 0], ["Hf", "4i", 0, 0, 0.3143], ["N", "2c", 0.5, 0.5, 0], ["N", "4j", 0.5, 0, 0.1999]], "relaxed_in": "r²SCAN", "starting_structure": "a guess, made by putting other elements into a known structure and scaling its cell"}, "ground_state": {"method": "r²SCAN", "program": "dft", "energy_above_hull_meV_per_atom": 197, "magnetic_order": "none"}, "notes_on_the_results": {"notes": ["By Löwdin's projections, N1's p orbital along the axis of Vzz holds 1.47 electrons, and the two across it 1.39 each on average; N2's p orbital along the axis of Vzz holds 1.40 electrons, and the two across it 1.43 each on average. These counts move charge from anions to cations, so they compare only between sites with like neighbours, and to about 0.03 electron. In our tests an imbalance of under 0.2 electron followed the gradient poorly.", "At Ca and Hf, a coarser mesh of k-points may change the gradient by up to a quarter, or by 0.04 × 10²¹ V/m² where it is small.", "Where the asymmetry is near 1, Vzz's sign and axis say little.", "The remaining notes are on the crystal's structure and ground state.", "The crystal lies 197 meV per atom above another structure of this formula, one from our own calculations in space group P-3m1."]}, "run_times": {"this_property": ["r²SCAN single point with electric field gradients, 2 runs (6 atoms): 16 s (2,560 k-points) and 27 s (4,608 k-points) on 16 vCPUs (Intel Xeon).", "r²SCAN single point (6 atoms, 1,125 k-points): 29 s on 4 vCPUs (Intel Xeon).", "Together these used 13 vCPU-minutes."]}}